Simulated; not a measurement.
{"formula": "LaMg3As3", "space_group": "Pnma", "property": "spin–orbit splittings at the band edges", "method": {"name": "r²SCAN with spin–orbit coupling", "program": "dft", "known_error": "In our tests on 11 semiconductors with no atom heavier than tellurium, r²SCAN's split-off energies were typically 5% under the measured ones (in Carrier and Wei, arXiv:cond-mat/0403409), while its gaps are usually too narrow, and its spin splittings have had only one test against measurement (Sakano et al., arXiv:1205.3005)."}, "notes": ["The bands, and so the gap, were made self-consistent with spin–orbit coupling, with no atom moved.", "The crystal has an inversion, which with time reversal keeps every level twofold, so no band's spins are split.", "Coordinates of k are in the reciprocal axes of the conventional cell."], "caution": "The crystal's structure or ground state is in some doubt; see the notes after the results.", "structure": {"cell": {"a": 12.878, "b": 4.254, "c": 12.316}, "sites": [["La", "4c", 0.1514, 0.25, 0.067], ["Mg", "4c", 0.0668, 0.25, 0.7654], ["Mg", "4c", 0.218, 0.25, 0.3512], ["Mg", "4c", 0.4309, 0.25, 0.9539], ["As", "4c", 0.1414, 0.25, 0.5567], ["As", "4c", 0.3582, 0.25, 0.7548], ["As", "4c", 0.4137, 0.25, 0.3952]], "relaxed_in": "r²SCAN", "starting_structure": "a guess, made by putting other elements into another crystal's structure, and relaxing or resizing it with learned potentials"}, "values": {"r²SCAN_gap_without_the_coupling_eV": 0.78, "r²SCAN_gap_with_the_coupling_eV": 0.74, "valence_top_at": "near k = (0, 0.04, 0)", "conduction_bottom_at": "near k = (0.25, 0, 0)", "valence_spin_splitting_meV": 0, "valence_spin_splitting_coefficient_α_eV_Å": 0, "conduction_spin_splitting_meV": 0, "conduction_spin_splitting_coefficient_α_eV_Å": 0}, "ground_state": {"method": "r²SCAN", "program": "dft", "energy_above_hull_meV_per_atom": 41, "magnetic_order": "none"}, "notes_on_the_results": {"notes": ["Without the coupling, neither edge is a threefold level that lies clear of the other bands, so no split-off energy is given.", "The remaining notes are on the crystal's structure and ground state.", "Another structure of this formula, one from Alexandria in space group R-3, lies 14 meV per atom below the crystal.", "At its size, the gap in r²SCAN is typically 20 to 40% too narrow, by our tests, and can be under half the real one."]}, "run_times": {"this_property": ["r²SCAN+SOC single point with band energies (28 atoms, 32 k-points, with a search for the band edges over many further k-points): 60 s on 16 vCPUs (Intel Xeon)."]}}